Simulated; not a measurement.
{"formula": "RbLiTeO3·2H2O", "space_group": "P1", "property": "electric field gradients and quadrupole couplings", "method": {"name": "r²SCAN", "program": "dft", "known_error": "In our tests on 74 crystals, 83 quadrupole couplings of various elements lay typically 10% from the measured ones, and within 25% four times in five, though small ones can be far off."}, "notes": ["The gradients are for atoms at rest. Vzz is the tensor's principal value of largest size. A coupling is the size of eQVzz/h, for the isotope's tabulated quadrupole moment Q (Stone, IAEA, INDC(NDS)-0833, 2021). A site's number counts its element's sites in the structure's order.", "Spin–orbit coupling is left out, which can move the gradients at and beside Te. In our tests it moved some heavy elements' by next to nothing, and Bi's in Bi₂Se₃ by over half.", "Our tests had no ²H. Where water or a CH₃, NH₃ or NH₄ group turns, a measured coupling is an average, and can be far smaller.", "The remaining notes are on the crystal's structure and ground state.", "The gap in r²SCAN is typically 20 to 30% too narrow, by our tests."], "caution": "Some of these results are doubtful; see the notes after them.", "structure": {"cell": {"a": 4.532, "b": 6.042, "c": 6.436, "alpha": 70.32, "beta": 75.23, "gamma": 89.33}, "sites": [["Rb", "1a", 0, 0, 0], ["Li", "1a", 0.312, 0.1959, 0.4127], ["H", "1a", 0.3722, 0.4407, 0.0209], ["H", "1a", 0.7244, 0.4408, 0.0173], ["H", "1a", 0.727, 0.237, 0.5967], ["H", "1a", 0.7519, -0.0027, 0.5705], ["Te", "1a", 0.2676, 0.6337, 0.5818], ["O", "1a", 0.053, 0.4012, 0.5375], ["O", "1a", 0.08, 0.9049, 0.4554], ["O", "1a", 0.0931, 0.5691, 0.8944], ["O", "1a", 0.5242, 0.3474, 0.0928], ["O", "1a", 0.5922, 0.0979, 0.6191]], "relaxed_in": "r²SCAN", "starting_structure": "a calculated one from the Alexandria database"}, "values": {"sites": {"Rb": {"Vzz_1e21_V_per_m2": 4.92, "asymmetry": 0.23, "isotope": "87Rb", "quadrupole_coupling_size_MHz": 15.9, "highest_NQR_line_MHz": 8.01}, "Li": {"Vzz_1e21_V_per_m2": 0.088, "asymmetry": 0.47, "Vzz_axis": "at 73° to its shortest bond (to O)", "isotope": "7Li", "quadrupole_coupling_size_MHz": 0.085, "highest_NQR_line_MHz": 0.044}, "H1": {"Vzz_1e21_V_per_m2": 2.93, "asymmetry": 0.14, "isotope": "2H", "quadrupole_coupling_size_MHz": 0.202, "highest_NQR_line_MHz": 0.159}, "H2": {"Vzz_1e21_V_per_m2": 3.01, "asymmetry": 0.13, "isotope": "2H", "quadrupole_coupling_size_MHz": 0.208, "highest_NQR_line_MHz": 0.163}, "H3": {"Vzz_1e21_V_per_m2": 2.99, "asymmetry": 0.14, "isotope": "2H", "quadrupole_coupling_size_MHz": 0.207, "highest_NQR_line_MHz": 0.162}, "H4": {"Vzz_1e21_V_per_m2": 2.83, "asymmetry": 0.14, "isotope": "2H", "quadrupole_coupling_size_MHz": 0.196, "highest_NQR_line_MHz": 0.154}, "Te": {"Vzz_1e21_V_per_m2": -41.2, "asymmetry": 0.03}, "O1": {"Vzz_1e21_V_per_m2": 10.9, "asymmetry": 0.06, "isotope": "17O", "quadrupole_coupling_size_MHz": 6.74, "highest_NQR_line_MHz": 2.02}, "O2": {"Vzz_1e21_V_per_m2": 10.4, "asymmetry": 0.09, "isotope": "17O", "quadrupole_coupling_size_MHz": 6.43, "highest_NQR_line_MHz": 1.93}, "O3": {"Vzz_1e21_V_per_m2": 10.4, "asymmetry": 0.14, "isotope": "17O", "quadrupole_coupling_size_MHz": 6.44, "highest_NQR_line_MHz": 1.93}, "O4": {"Vzz_1e21_V_per_m2": -12.2, "asymmetry": 0.86, "isotope": "17O", "quadrupole_coupling_size_MHz": 7.58, "highest_NQR_line_MHz": 2.05}, "O5": {"Vzz_1e21_V_per_m2": -11.8, "asymmetry": 0.82, "isotope": "17O", "quadrupole_coupling_size_MHz": 7.31, "highest_NQR_line_MHz": 1.99}}}, "ground_state": {"method": "r²SCAN", "program": "dft", "energy_above_hull_meV_per_atom": 6, "magnetic_order": "none"}, "notes_on_the_results": {"notes": ["Where the asymmetry is near 1, Vzz's sign and axis say little."]}, "run_times": {"this_property": ["r²SCAN single point with electric field gradients (12 atoms, 240 k-points): 13 s on 16 vCPUs (Intel Xeon)."]}}